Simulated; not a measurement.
{"formula": "Cs2Ag2TiS4", "space_group": "P4_2/mcm", "property": "the band gap in LAK, TASK, mTASK or HLE17, semilocal stand-ins for a hybrid", "method": {"name": "a meta-GGA made for gaps, starting from the crystal as relaxed in r²SCAN+rVV10", "program": "VASP 6.6.1", "settings": {"functional": "LAK"}, "run_in": "LAK", "in_general": "Each meta-GGA is self-consistent on the ground state's structure and magnetic order, without spin–orbit coupling. Against measured gaps, our mean signed errors for s–p semiconductors and for insulators over 4.5 eV were: TASK +0.1 and −0.5 eV, mTASK +0.4 and +0.5, LAK −0.2 and −2.4, HLE17 −0.3 and −1.7, and r²SCAN −0.6 and −2.5. All were low for oxides with empty d shells, and TASK averaged −0.7 in oxides and fluorides. VASP gives the levels, and our own scripts find the band edges. Any check in GPAW calls Libxc through a wrapper of our own for LAK and HLE17, and makes some of its PAW files afresh."}, "values": {"band_gap_in_LAK_in_eV": 1.9, "excess_of_the_least_direct_gap_over_the_band_gap_in_LAK_in_eV": 0.28}, "structure": {"cell": {"a": 6.005, "c": 13.597}, "sites": [["Cs", "4i", 0.2714, 0.2714, 0], ["Ag", "4e", 0, 0.5, 0.25], ["Ti", "2b", 0, 0, 0.25], ["S", "8o", 0.2158, 0.2158, 0.3513]], "relaxed_in": "r²SCAN+rVV10", "starting_structure": "a measured one from the Crystallography Open Database"}, "notes_on_the_results": {"notes": ["Band gap in LAK, by VASP, on the structure that r²SCAN+rVV10 gave: 1.90 eV, indirect, from M to Γ. The least direct gap is 2.18 eV, at M.", "Band gap in r²SCAN+rVV10 itself, by our DFT code in the ground state: 1.75 eV, indirect, from M to Γ."]}, "run_times": {"this_calculation": ["VASP, LAK ground state and band-edge search (18 atoms, 18 k-points): 11 min on 16 vCPUs (AMD EPYC)."]}}